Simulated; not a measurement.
{"formula": "V3AuN", "space_group": "Pm-3m", "property": "electric field gradients and quadrupole couplings", "method": {"name": "r²SCAN", "program": "dft", "known_error": "In our tests on 74 crystals, none a known magnet or with a U, 83 quadrupole couplings lay typically 10% from the measured ones, but small ones can be far off, and in four salts with nearly degenerate d orbitals Fe's Mössbauer splittings were mostly 1.6 to 3 times too large."}, "notes": ["The gradients are for atoms at rest. Vzz is the tensor's principal value of largest size. A coupling is the size of eQVzz/h, for the isotope's tabulated quadrupole moment Q (Stone, IAEA, INDC(NDS)-0833, 2021).", "Spin–orbit coupling is left out, which can move the gradients at and beside Au. In our tests it moved some heavy elements' by next to nothing, and Bi's in Bi₂Se₃ by over half.", "The gradients are those of the magnetic state, whose order, uneven filling of the orbitals or slight distortion can give a site a gradient or an asymmetry that the structure's symmetry forbids. Where it makes a site's atoms differ, the largest is given. An NQR line leaves out the hyperfine field of that order, which would split it.", "The remaining notes are on the crystal's structure and ground state.", "r²SCAN can give a metal moments that are too large, or that the real one lacks, and can choose the wrong order."], "caution": "Some of these results are doubtful; see the notes after them.", "structure": {"cell": {"a": 3.994}, "sites": [["V", "3c", 0, 0.5, 0.5], ["Au", "1a", 0, 0, 0], ["N", "1b", 0.5, 0.5, 0.5]], "relaxed_in": "r²SCAN", "starting_structure": "a calculated one from the Alexandria database"}, "values": {"sites": {"V": {"Vzz_1e21_V_per_m2": -6.37, "asymmetry": 0.04, "Vzz_axis": "towards a neighbouring N", "isotope": "51V", "quadrupole_coupling_size_MHz": 8.01, "highest_NQR_line_MHz": 1.72}, "Au": {"Vzz_1e21_V_per_m2": null}, "N": {"Vzz_1e21_V_per_m2": 0.1, "asymmetry": 0.0, "isotope": "14N", "quadrupole_coupling_size_MHz": 0.049, "highest_NQR_line_MHz": 0.037}}}, "ground_state": {"method": "r²SCAN", "program": "dft", "energy_above_hull_meV_per_atom": 0, "magnetic_order": "antiferromagnetic"}, "notes_on_the_results": {"notes": ["In 10²¹ V/m², Vzz comes out as −1.16 (asymmetry 0.00) at Au. That isn't given as a value, since this run lacks the harder PAW data that we use for that element.", "Among the atoms of V, Vzz lies along 3 different directions.", "By Löwdin's projections, V's d orbitals hold 3.88 electrons, and dxy + dx²−y² − (dxz + dyz)/2 − dz² is +0.06, with z along the axis of Vzz. These counts move charge from anions to cations, so they compare only between sites with like neighbours, and to about 0.03 electron. A positive imbalance makes Vzz more positive, but uneven p orbitals, which aren't counted, often outweigh it.", "At N, a coarser mesh of k-points may change the gradient by up to a quarter, or by 0.04 × 10²¹ V/m² where it is small.", "The remaining notes are on the crystal's structure and ground state.", "In its magnetic order, a distortion strains the crystal by up to 1.4%, which is averaged out in the structure that is given."]}, "run_times": {"this_property": ["r²SCAN single point with electric field gradients, 2 runs (10 atoms, spin-polarised): 47 s (12×12×12 k-mesh) and 79 s (15×15×15 k-mesh) on 16 vCPUs (AMD EPYC).", "r²SCAN single point (10 atoms, 9×9×9 k-mesh, spin-polarised): 27 s on 16 vCPUs (AMD EPYC).", "Together these used 41 vCPU-minutes."]}}